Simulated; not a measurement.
{"material": "amorphous SiO₂/largely crystalline HfO₂ with an oxide layer of 50% Mg and 50% V, at 3.6×10¹⁴ cations/cm²", "family": "thinner and thicker dipole layers between amorphous silica and largely crystalline hafnia", "design": {"dopant": "V", "codopant": "Mg", "share": 50, "cations": 4}, "added_cations_1e14_per_cm2": {"Mg": 1.81, "V": 1.81}, "method": "Learned potentials made this structure. NEP89 quenched the two films, and PET-MAD relaxed them, and then, with every mass set to 25 u, melted the middle of the stack at 5000 K, held it at 3200 K for 4.5 ps, cooled it to 1400 K in 9 ps and then to 100 K, and relaxed it. r²SCAN at 500 eV (PAW, Γ point, dipole correction) then relaxed it for up to 12 steps, towards 0.12 eV/Å. Atoms tagged 0 stayed where the potentials put them, and those tagged 2 moved as one body. The undoped stacks' and crystalline oxides' values were calculated beforehand in the DFT code, with the same PAW files. A threshold shift is the vacuum step of a blank, which is the same stack with a layer of HfO₂, less this stack's. The blank's layer has as many cations as this one. What HSE06 adds to the blank is taken from a blank with eight. No cell was tested for whether bonds still join the silica to the hafnia.", "check_against_measurements": "At this dose the method failed its check. With La, Al and Y, mean shifts from the blank were 0.165 V off, where predicting no shift gives 0.166, though the three came out in the measured order. From the stack with no layer, which wasn't the check's zero, they were 0.05 V off. The measured values were interpolated or scaled from other doses, and the other elements and quantities are unchecked at this one. Measured with Mg alone, in other stacks: −0.2 V (Ritzenthaler et al., ICICDT 2015) and −0.5 V (Sato et al., VLSI Symposium 2008), both at unknown doses. No measured shift was compared for V.", "limits": "There is no silicon channel, gate metal or fixed charge, and the layer was put at the interface by hand. The potentials have no explicit long-range electrostatics. PET-MAD's energies favour large dipoles more than r²SCAN's do, so it probably exaggerates differences between layers. The slab's free faces can set its gap. The melt's height is fixed by an assumed volume for each oxide, which the added thickness mostly repeats.", "note": "This is one small glass. Its step scatters from glass to glass by 0.6 to 1.2 V, depending on the layer, so only the mean of many is a prediction. A state's shares are as the DFT code divides it among the atoms, and another division would give other shares.", "zero_of_the_shifts": "The blank only adds HfO₂ to HfO₂, which should shift nothing, yet its vacuum step lies 0.21 ± 0.05 V from that of the stack with no layer, for an unknown cause. So the zero of these shifts is unsure by about that much, and those from the blank were mostly more negative than the measured ones. This layer's mean shift is negative from the blank and positive from the stack with no layer, so the calculation doesn't show which way it moves a threshold.", "threshold_shift_of_all_cells_V": {"mean": -0.188, "standard_error": 0.069, "cells": 125, "mean_from_the_stack_with_no_layer": 0.022}, "r2SCAN": {"vacuum_step_hafnia_less_silica_eV": -0.719, "slab_gap_eV": 2.022, "highest_filled_state_shares": {"O": 0.95, "Si": 0.0, "Hf": 0.05, "V": 0.0, "Mg": 0.0}, "lowest_empty_state_shares": {"O": 0.27, "Si": 0.01, "Hf": 0.03, "V": 0.69, "Mg": 0.0}, "threshold_shift_V": -0.683, "largest_force_left_eV_per_angstrom": 0.068, "dopants": {"Mg": {"effective_coordination_number": 4.24, "oxygen_bond_angstrom": 1.958, "share_of_its_oxygens_on_Si": 0.11, "share_of_its_oxygens_on_Hf": 0.89}, "V": {"effective_coordination_number": 3.74, "oxygen_bond_angstrom": 1.72, "share_of_its_oxygens_on_Si": 0.12, "share_of_its_oxygens_on_Hf": 0.75}}, "Si_O_Si_bridges": 46, "oxygens_on_one_Si": 4, "O_O_bonds": 0}, "structure_from_the_learned_potentials": {"cell_angstrom": [10.5, 10.5, 28.0], "elements": "O O O Si O Si Si Si Si O O O Si O O Si O O Si O Si O O Si O Si O Si O Si O O O O O Si O O Si O Si O O O O O O Si O O O O O O O Si O Si Si Si Si O Si O O O O O Si O O O O Hf O Hf Hf O O O O O O O O O Hf Hf O O O Hf O Hf O O O O Hf O Hf O O O Hf O Hf Hf O O O O Hf Hf Hf O Hf Hf O Hf O O O Hf Hf Hf O O O Hf O Hf O O O O O O O O Hf O O O O O V O V Mg Mg O O O O", "tags": "10100111100101111100001100001000111111010101001000010001111010110101010022122122122221112121112222212211211121221221111211112212122111212111122211111111111", "positions_angstrom": [[2.72, 5.075, 10.46], [8.64, 5.703, 7.7], [2.178, 9.768, 9.289], [5.654, 4.928, 6.89], [6.681, 10.021, 9.0], [5.914, 0.948, 9.354], [0.199, 4.377, 11.771], [2.365, 6.222, 11.582], [1.53, 4.749, 9.373], [6.353, 4.644, 8.337], [8.553, 8.902, 7.582], [1.029, 3.086, 12.419], [1.719, 0.686, 8.681], [8.146, 1.371, 15.593], [7.464, 6.49, 12.101], [9.752, 9.911, 11.437], [4.709, 0.348, 10.304], [9.963, 1.0, 11.801], [2.967, 1.622, 6.112], [2.766, 3.223, 5.801], [8.082, 9.222, 9.079], [2.188, 3.916, 8.17], [7.738, 7.89, 9.952], [0.99, 1.576, 11.652], [8.873, 7.211, 5.553], [7.969, 4.474, 8.547], [9.904, 9.843, 5.541], [2.728, 4.519, 6.755], [8.604, 9.013, 12.207], [0.227, 0.651, 6.082], [0.451, 7.987, 6.923], [4.494, 1.259, 5.619], [6.799, 3.879, 12.189], [9.296, 9.946, 9.873], [8.18, 4.737, 10.103], [2.878, 8.336, 9.48], [0.317, 4.036, 10.186], [6.075, 8.858, 11.839], [8.563, 2.838, 6.159], [1.431, 1.556, 10.067], [8.208, 5.837, 6.129], [6.473, 2.015, 10.472], [2.876, 1.287, 7.706], [4.957, 2.517, 13.046], [8.455, 3.114, 7.773], [5.592, 3.574, 6.025], [0.89, 5.787, 12.101], [9.53, 8.482, 6.369], [0.432, 0.506, 7.698], [6.58, 5.996, 6.082], [1.726, 0.815, 5.42], [2.192, 7.545, 10.707], [4.114, 5.325, 7.016], [0.811, 6.047, 8.709], [7.326, 1.817, 5.744], [7.453, 8.027, 11.541], [3.516, 9.368, 12.115], [4.731, 9.402, 11.075], [2.008, 9.612, 12.702], [1.43, 6.865, 7.457], [6.299, 2.317, 12.134], [1.761, 5.754, 6.306], [7.861, 4.936, 11.678], [9.246, 4.499, 12.384], [8.563, 4.352, 5.474], [3.293, 6.337, 12.911], [5.712, 1.647, 7.858], [4.443, 8.362, 9.86], [5.797, 2.002, 6.287], [0.692, 9.261, 11.741], [2.737, 7.598, 8.087], [9.898, 2.016, 5.778], [8.166, 3.073, 20.767], [9.64, 10.072, 22.151], [7.172, 6.757, 16.857], [9.642, 3.072, 22.151], [1.803, 8.322, 21.048], [5.474, 6.755, 14.709], [0.436, 4.82, 22.519], [2.916, 6.572, 20.764], [7.121, 1.135, 12.899], [5.637, 6.574, 20.57], [8.495, 1.323, 22.58], [3.244, 4.822, 22.578], [8.164, 6.575, 20.768], [9.698, 4.856, 17.115], [2.831, 6.59, 18.244], [1.332, 3.337, 14.811], [0.435, 8.323, 22.522], [6.466, 1.36, 18.806], [5.636, 10.072, 20.57], [5.642, 3.233, 18.309], [7.833, 8.439, 15.011], [0.532, 9.808, 18.381], [0.389, 3.071, 20.563], [5.684, 1.322, 22.527], [2.918, 3.072, 20.763], [8.495, 8.324, 22.58], [4.39, 3.071, 22.154], [1.77, 8.243, 18.914], [7.053, 1.323, 21.055], [3.243, 1.323, 22.577], [2.711, 6.936, 16.209], [3.814, 4.563, 15.01], [7.055, 4.823, 21.054], [4.43, 5.251, 18.21], [8.327, 8.512, 17.166], [5.483, 9.842, 18.448], [0.387, 10.071, 20.564], [1.697, 5.011, 18.894], [0.387, 6.573, 20.565], [8.496, 4.825, 22.579], [7.122, 0.096, 14.626], [7.051, 8.324, 21.057], [1.805, 4.82, 21.048], [4.508, 7.919, 18.349], [2.549, 1.355, 17.133], [8.538, 3.59, 16.035], [6.917, 4.747, 18.942], [4.387, 10.072, 22.154], [9.967, 3.086, 14.758], [4.135, 2.65, 17.188], [1.847, 8.806, 14.036], [5.983, 6.495, 18.499], [1.804, 1.323, 21.047], [9.64, 6.573, 22.151], [6.8, 9.9, 16.887], [5.684, 4.822, 22.524], [3.848, 0.117, 17.949], [4.388, 6.571, 22.154], [5.639, 3.071, 20.569], [4.771, 2.554, 15.062], [7.827, 5.271, 14.804], [1.392, 1.269, 18.837], [3.242, 8.322, 22.576], [7.082, 8.275, 18.929], [0.435, 1.323, 22.519], [9.095, 10.104, 18.202], [1.34, 3.101, 16.808], [9.057, 2.569, 17.799], [0.159, 3.652, 18.312], [2.915, 10.072, 20.764], [8.164, 10.073, 20.767], [5.683, 8.322, 22.529], [2.8, 1.95, 15.061], [1.409, 10.275, 16.639], [7.053, 6.75, 15.067], [5.365, 0.706, 15.099], [3.043, 5.98, 14.673], [7.974, 1.021, 17.542], [1.31, 8.504, 15.782], [10.272, 8.222, 16.986], [6.442, 3.331, 16.406], [1.938, 0.76, 12.66], [1.473, 5.349, 14.586]]}, "structure_after_r2SCAN": {"cell_angstrom": [10.5, 10.5, 28.0], "elements": "O O O Si O Si Si Si Si O O O Si O O Si O O Si O Si O O Si O Si O Si O Si O O O O O Si O O Si O Si O O O O O O Si O O O O O O O Si O Si Si Si Si O Si O O O O O Si O O O O Hf O Hf Hf O O O O O O O O O Hf Hf O O O Hf O Hf O O O O Hf O Hf O O O Hf O Hf Hf O O O O Hf Hf Hf O Hf Hf O Hf O O O Hf Hf Hf O O O Hf O Hf O O O O O O O O Hf O O O O O V O V Mg Mg O O O O", "tags": "10100111100101111100001100001000111111010101001000010001111010110101010022122122122221112121112222212211211121221221111211112212122111212111122211111111111", "positions_angstrom": [[2.728, 5.058, 10.416], [8.64, 5.703, 7.7], [2.21, 9.777, 9.278], [5.654, 4.928, 6.89], [6.681, 10.021, 9.0], [5.938, 0.956, 9.331], [0.222, 4.378, 11.727], [2.393, 6.202, 11.536], [1.52, 4.744, 9.358], [6.353, 4.644, 8.337], [8.553, 8.902, 7.582], [1.085, 3.087, 12.33], [1.719, 0.686, 8.681], [8.18, 1.112, 15.322], [7.491, 6.487, 12.121], [9.74, 9.956, 11.397], [4.758, 0.378, 10.32], [9.952, 1.034, 11.77], [2.967, 1.622, 6.112], [2.766, 3.223, 5.801], [8.082, 9.222, 9.079], [2.188, 3.916, 8.17], [7.762, 7.891, 9.962], [0.989, 1.571, 11.612], [8.873, 7.211, 5.553], [7.969, 4.474, 8.547], [9.904, 9.843, 5.541], [2.728, 4.519, 6.755], [8.601, 9.057, 12.197], [0.227, 0.651, 6.082], [0.451, 7.987, 6.923], [4.494, 1.259, 5.619], [6.827, 3.851, 12.153], [9.272, 9.987, 9.846], [8.19, 4.773, 10.095], [2.913, 8.348, 9.466], [0.299, 4.028, 10.143], [6.087, 8.837, 11.851], [8.563, 2.838, 6.159], [1.429, 1.564, 10.037], [8.208, 5.837, 6.129], [6.53, 2.065, 10.363], [2.876, 1.287, 7.706], [4.961, 2.433, 12.878], [8.455, 3.114, 7.773], [5.592, 3.574, 6.025], [0.899, 5.802, 12.021], [9.53, 8.482, 6.369], [0.432, 0.506, 7.698], [6.58, 5.996, 6.082], [1.726, 0.815, 5.42], [2.251, 7.554, 10.702], [4.114, 5.325, 7.016], [0.811, 6.047, 8.709], [7.326, 1.817, 5.744], [7.476, 8.024, 11.548], [3.53, 9.396, 12.066], [4.763, 9.42, 11.059], [1.994, 9.576, 12.599], [1.43, 6.865, 7.457], [6.333, 2.288, 12.022], [1.761, 5.754, 6.306], [7.885, 4.921, 11.675], [9.28, 4.488, 12.357], [8.563, 4.352, 5.474], [3.365, 6.229, 12.822], [5.712, 1.647, 7.858], [4.483, 8.398, 9.825], [5.797, 2.002, 6.287], [0.68, 9.287, 11.608], [2.737, 7.598, 8.087], [9.898, 2.016, 5.778], [8.162, 2.818, 20.512], [9.636, 9.817, 21.897], [7.169, 6.514, 16.597], [9.638, 2.818, 21.897], [1.798, 8.067, 20.794], [5.404, 6.497, 14.557], [0.432, 4.566, 22.264], [2.912, 6.317, 20.509], [7.147, 1.065, 12.712], [5.632, 6.319, 20.315], [8.49, 1.069, 22.325], [3.239, 4.568, 22.323], [8.16, 6.321, 20.513], [9.695, 4.622, 16.866], [2.86, 6.356, 18.069], [1.416, 3.152, 14.67], [0.431, 8.068, 22.267], [6.491, 1.098, 18.566], [5.631, 9.818, 20.316], [5.664, 2.978, 18.087], [7.796, 8.168, 14.734], [0.517, 9.565, 18.142], [0.385, 2.817, 20.309], [5.68, 1.067, 22.272], [2.914, 2.818, 20.508], [8.491, 8.07, 22.326], [4.385, 2.816, 21.899], [1.763, 7.998, 18.662], [7.049, 1.069, 20.801], [3.238, 1.068, 22.322], [2.758, 6.744, 16.033], [3.84, 4.311, 14.874], [7.05, 4.568, 20.799], [4.444, 5.002, 17.977], [8.324, 8.267, 16.906], [5.513, 9.59, 18.186], [0.382, 9.816, 20.31], [1.703, 4.773, 18.655], [0.383, 6.318, 20.31], [8.492, 4.57, 22.324], [7.14, -0.136, 14.348], [7.047, 8.069, 20.802], [1.801, 4.566, 20.794], [4.529, 7.675, 18.154], [2.556, 1.093, 16.918], [8.573, 3.334, 15.782], [6.938, 4.502, 18.693], [4.382, 9.817, 21.9], [10.056, 2.846, 14.57], [4.15, 2.396, 17.004], [1.808, 8.655, 13.846], [6.0, 6.241, 18.245], [1.8, 1.068, 20.793], [9.636, 6.318, 21.896], [6.812, 9.661, 16.607], [5.68, 4.567, 22.269], [3.893, -0.159, 17.642], [4.383, 6.316, 21.899], [5.635, 2.817, 20.315], [4.808, 2.311, 14.894], [7.777, 5.009, 14.594], [1.422, 0.982, 18.619], [3.238, 8.068, 22.321], [7.108, 8.019, 18.668], [0.431, 1.068, 22.264], [9.088, 9.858, 17.942], [1.377, 2.869, 16.645], [9.099, 2.304, 17.528], [0.148, 3.442, 18.087], [2.91, 9.818, 20.51], [8.16, 9.819, 20.513], [5.679, 8.068, 22.274], [2.836, 1.722, 14.885], [1.4, 10.036, 16.407], [7.013, 6.501, 14.814], [5.381, 0.461, 14.808], [3.123, 5.765, 14.552], [7.982, 0.777, 17.271], [1.319, 8.249, 15.582], [10.262, 7.966, 16.745], [6.474, 3.032, 16.19], [1.904, 0.726, 12.62], [1.534, 5.175, 14.418]]}, "run_times": ["melt and quench of 2 cells with the learned potential PET-MAD, 64 runs (155 atoms): 1,816 to 5,618 s each on 4 vCPUs (AMD EPYC, Intel Xeon).", "r²SCAN relaxation, 128 runs (155 atoms): 90 to 798 s each on 16 vCPUs (AMD EPYC, Intel Xeon).", "HSE06 single point, 4 runs (155 atoms): 434 to 780 s each on 16 vCPUs (AMD EPYC)."]}